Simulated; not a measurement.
{"formula": "C5H7Cl3O", "space_group": "P2_1/c", "property": "band gap", "method": {"name": "HSE06, without phonons or spin–orbit coupling, but for the values that name the coupling", "program": "dft", "known_error": "In our tests on crystals of molecules or rare-gas atoms, HSE06's gap was 2 to 4.6 eV narrower than our G₀W₀'s and 3.8 narrower than one measured band gap, though 0.3 above one edge of absorption."}, "values": {"band_gap_eV": 5.27, "gap_type": "direct", "valence_top_at": "Γ", "conduction_bottom_at": "Γ", "least_direct_gap_eV": 5.27, "band_gap_with_spin_orbit_eV": 5.27}, "structure": {"cell": {"a": 6.49, "b": 7.942, "c": 15.079, "beta": 103.04}, "sites": [["C", "4e", 0.0032, 0.0069, 0.1533], ["C", "4e", 0.1165, 0.1628, 0.8495], ["C", "4e", 0.1551, 0.5552, 0.4331], ["C", "4e", 0.297, 0.0944, 0.9268], ["C", "4e", 0.3964, 0.5515, 0.1209], ["H", "4e", -0.0136, 0.0871, 0.2102], ["H", "4e", 0.0326, 0.2667, 0.8724], ["H", "4e", 0.1637, 0.1968, 0.787], ["H", "4e", 0.1691, 0.0053, 0.1495], ["H", "4e", 0.3463, 0.1692, 0.9887], ["H", "4e", 0.365, 0.6488, 0.069], ["H", "4e", 0.4381, 0.0562, 0.9034], ["O", "4e", 0.1587, 0.6646, 0.4892], ["Cl", "4e", 0.1835, 0.0925, 0.5977], ["Cl", "4e", 0.3636, 0.5507, 0.8846], ["Cl", "4e", 0.4178, 0.652, 0.2278]], "relaxed_in": "r²SCAN+rVV10", "starting_structure": "a measured one from the Crystallography Open Database"}, "ground_state": {"method": "r²SCAN+rVV10", "program": "dft", "energy_above_hull_meV_per_atom": 261, "band_gap_eV": 3.91, "magnetic_order": "none"}, "notes_on_the_results": {"notes": ["Spin–orbit coupling doesn't change the gap in r²SCAN on this structure, and so is taken not to change HSE06's.", "The remaining notes are on the crystal's structure and ground state.", "Its volume ends 9% smaller than in the measured structure from which it began. The calculation leaves out thermal and zero-point expansion."]}, "run_times": {"this_property": ["HSE06 single point with band energies (64 atoms, 12 k-points, bands at 6 k-points): 26 s on 32 vCPUs (AMD EPYC).", "r²SCAN single point, 2 runs (64 atoms): 7 s (18 k-points) and 12 s (60 k-points) on 16 vCPUs (AMD EPYC).", "r²SCAN single point with band energies, 2 runs (64 atoms, 18 k-points): 8 s (bands at 5 k-points) and 33 s (bands at 59 k-points) on 16 vCPUs (AMD EPYC).", "r²SCAN+SOC single point with band energies (64 atoms, 18 k-points, with a search for the band edges over many further k-points): 28 s on 16 vCPUs (AMD EPYC).", "Together these used 37 vCPU-minutes.", "Of these, the runs added for a study of the band edges with spin–orbit coupling (methods run: r²SCAN, r²SCAN+SOC) used 23 vCPU-minutes.", "A calculation may also rest on runs that weren't added for it."]}}